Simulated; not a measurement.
{"reaction": "[BEtCl2]2 → 2 BEtCl2", "what": "Splitting the dimer of dichloro(ethyl)borane, in the gas", "ligands": {"Et": "ethyl"}, "about": "Each species is calculated as one uncharged molecule in vacuum, in its lowest form found, whatever its form in a real solid, liquid or vapour. Molecules are chosen to fill series, and some have never been made.", "series": ["Splitting the dimer of MEtCl2, in the gas", "Splitting the dimer of BCl2Z, in the gas", "Splitting the dimer of BEtZ2, in the gas"], "method": {"program": "The DFT code, in Gaussian basis sets, with all electrons and scalar relativity (X2C).", "structures": "Shapes, conformers and spins were searched with the learned potential OrbMol-v2. The lowest few of each spin were then relaxed in PBE0-D3(BJ), which also gave the harmonic vibrations. That used x2c-TZVPPall on C and H, and the energies' basis on other atoms.", "energies": "Single points on those structures, each with a search for lower electronic states, in x2c-TZVPPall (quadruple zeta from K on) with added diffuse functions, and with no counterpoise correction. Open shells are unrestricted, and so is a singlet where that lowers it. Each species has the spin that is lowest in ωB97M-V, which is the main method. ωB97M(2) is a double hybrid.", "CCSD(T)": "On restricted Hartree–Fock orbitals, in x2c-TZVPPall, plus MP2's change on going to x2c-QZVPPall with added diffuse functions. Hf to Hg instead have cc-pwCVTZ-PP and cc-pwCVQZ-PP, with core potentials. The valence is correlated, with any shells just under it, and the rest is frozen. It isn't extrapolated to a complete basis.", "thermal_terms": "An ideal gas at 1 bar, of rigid rotors with PBE0-D3(BJ)'s unscaled harmonic vibrations. The entropy of modes under about 100 cm⁻¹ is damped by Grimme's formula. Only one conformer counts, so entropies and free energies of floppy molecules are rough. All the methods share these terms, and the spin–orbit shift.", "charges_and_bond_orders": "Intrinsic charges and spin populations come from the DFT code's own form of intrinsic atomic orbitals, and bond orders are Wiberg–Mayer indices in similar orbitals.", "spin_orbit_coupling": "Only degenerate radicals' first-order lowering is counted, from their PBE0 orbitals, or for a free atom from the DFT code's built-in PBE atom."}, "check_against_measurements": "This reaction counts as unchecked, as the check had too few cases like it. On 20 measured enthalpies of splitting dimers (halides of Li, Na, K, Al, Ga, In, Sn and Fe, and Al2Me6), ωB97M-V is off by a mean of 5 kJ/mol (3.1%), and passes the marks that were set beforehand.", "check_of_the_search": "Of 139 random reactions that were searched again, with 2.5 times the effort and other random starts, 0 of 263 species and 2 of 32 saddles came out over 4 kJ/mol lower. The largest fall in a barrier was 41 kJ/mol (13%). The reaction enthalpies moved by a mean of 0.1 kJ/mol (0.04%). That leaves out 1 whose repeat hadn't ended.", "products_less_reactants": {"enthalpy_at_298_K_kJ_per_mol": {"ωB97M-V": 16.9, "PBE0-D3(BJ)": 15.1, "r²SCAN-D4": 14.0, "ωB97M(2)": 14.6, "CCSD(T)": 15.1}, "agreement": "The 5 values agree on its sign. They span 3 kJ/mol, or 17% of ωB97M-V's.", "its_parts_kJ_per_mol": {"ωB97M-V electronic energy": 22.0, "spin–orbit shift": 0.0, "PBE0-D3(BJ) zero-point energy": -1.9, "heating to 298 K": -3.1}, "PBE0-D3(BJ)_entropy_at_298_K_J_per_mol_K": 166, "ωB97M-V_Gibbs_energy_at_1_bar_kJ_per_mol": {"298 K": -32, "500 K": -71, "700 K": -109}, "D3(BJ)_dispersion's_part_of_PBE0's_value_kJ_per_mol": 17.6}, "ceilings_on_the_rate": {"method": "A rough ceiling, as no path was searched: the equilibrium constant, times the rate at which the two products would rejoin if every collision of hard spheres 5 Å across did so, and at most kT/h. A barrier to rejoining, a change of spin or the need to line up makes the real rate lower, perhaps by powers of ten. It's the forward rate alone, in the high-pressure limit, so a small molecule at a reactor's pressure can be far slower, and a surface far faster. The rates aren't checked against measurements, and an error of 10 kJ/mol changes one 8-fold at 300 °C. The methods share their entropies, whose error can be tenfold too, and isn't in the spread.", "200 °C": "In every method it's at the cap that kT/h sets, 10^13.0 per s, so the energies don't limit it.", "300 °C": "In every method it's at the cap that kT/h sets, 10^13.1 per s, so the energies don't limit it.", "400 °C": "In every method it's at the cap that kT/h sets, 10^13.1 per s, so the energies don't limit it."}, "species": [{"species": "[BEtCl2]2", "name": "dichloro(ethyl)borane dimer", "formula": "C4H10B2Cl4", "spin": "singlet", "starts_relaxed": {"by the learned potential": 64, "by DFT, until clearly higher": 6}, "in_PBE0-D3(BJ)": {"bonds_to_the_centre": [{"ligand": "Et", "count": 2, "distances_Å": {"B–C": 1.553}, "bond_order": 1.03, "relaxed_force_constant_N_per_m": 386, "ligand's_intrinsic_charge_e": -0.08}, {"ligand": "Cl", "count": 4, "distances_Å": {"B–Cl": 1.756}, "bond_order": 1.19, "relaxed_force_constant_N_per_m": 326, "ligand's_intrinsic_charge_e": -0.07}], "angles_degrees": {"C–B–Cl": [120, 122], "Cl–B–Cl": [117]}, "distance_between_the_centres_Å": 3.836, "bond_order_between_the_centres": 0.0, "centre's_charge_e": {"intrinsic": 0.23, "Bader": 2.02}, "dipole_moment_D": 0.01, "highest_filled_level_eV": -8.83, "orbital_gap_eV": 7.47, "zero_point_energy_kJ_per_mol": 379.4, "entropy_at_298_K_J_per_mol_K": 513, "strongest_harmonic_infrared_bands_[cm⁻¹,km/mol]": [[915, 412], [975, 125], [1075, 148], [1107, 115], [1338, 87]], "atoms_Å": "B 0.000 0.000 0.000; C 3.454 -2.373 1.040; C 3.549 -1.394 2.201; H 3.015 -3.321 1.353; H 2.830 -1.973 0.239; H 4.440 -2.581 0.622; H 4.024 -0.457 1.892; H 4.219 -1.786 2.981; Cl 1.472 0.934 0.204; Cl 0.049 -1.334 -1.136; B 2.233 -1.032 2.944; C -1.229 1.343 1.896; C -1.317 0.353 0.745; H -0.808 2.296 1.572; H -0.593 0.962 2.696; H -2.215 1.540 2.320; H -1.777 -0.588 1.066; H -1.997 0.727 -0.034; Cl 2.189 0.303 4.077; Cl 0.757 -1.962 2.744"}}, {"species": "BEtCl2", "name": "dichloro(ethyl)borane", "formula": "C2H5BCl2", "spin": "singlet", "starts_relaxed": {"by the learned potential": 24, "by DFT, until clearly higher": 2}, "in_PBE0-D3(BJ)": {"bonds_to_the_centre": [{"ligand": "Et", "count": 1, "distances_Å": {"B–C": 1.556}, "bond_order": 1.02, "relaxed_force_constant_N_per_m": 384, "ligand's_intrinsic_charge_e": -0.09}, {"ligand": "Cl", "count": 2, "distances_Å": {"B–Cl": 1.749}, "bond_order": 1.22, "relaxed_force_constant_N_per_m": 341, "ligand's_intrinsic_charge_e": -0.07}], "angles_degrees": {"C–B–Cl": [120, 123], "Cl–B–Cl": [118]}, "centre's_charge_e": {"intrinsic": 0.24, "Bader": 2.02}, "dipole_moment_D": 1.52, "highest_filled_level_eV": -8.89, "orbital_gap_eV": 7.64, "zero_point_energy_kJ_per_mol": 188.7, "entropy_at_298_K_J_per_mol_K": 339, "strongest_harmonic_infrared_bands_[cm⁻¹,km/mol]": [[917, 244], [972, 70], [1072, 107], [1105, 62], [1336, 45]], "atoms_Å": "B 0.000 0.000 0.000; C -1.359 -0.590 2.177; C -0.598 -1.075 0.953; H -1.732 -1.428 2.767; H -0.724 0.018 2.823; H -2.214 0.026 1.894; H -1.230 -1.723 0.331; H 0.233 -1.731 1.243; Cl -0.181 1.716 0.285; Cl 0.895 -0.495 -1.424"}}], "notes_on_the_results": {"remarks": ["The lowest dimer found is a loose pair, with no bonded bridge."]}, "run_times": ["search over shapes, conformers and spins, with the learned potential OrbMol-v2, 2 runs (10 to 20 atoms): 41 to 182 s each on 4 vCPUs (AMD EPYC).", "PBE0-D3(BJ) relaxations and vibrations, in the DFT code (20 atoms): 577 s on 8 vCPUs (AMD EPYC).", "single points in four functionals, with PBE0's charges and bond orders, in the DFT code (20 atoms): 156 s on 8 vCPUs (AMD EPYC).", "PBE0-D3(BJ) relaxations and vibrations, in the DFT code (10 atoms): 135 s on 4 vCPUs (AMD EPYC).", "single points in four functionals, with PBE0's charges and bond orders, in the DFT code (10 atoms): 53 s on 4 vCPUs (AMD EPYC).", "CCSD(T) in a triple-zeta basis, and MP2 in a quadruple-zeta one, in the DFT code (20 atoms): 413 s on 32 vCPUs (AMD EPYC).", "CCSD(T) in a triple-zeta basis, and MP2 in a quadruple-zeta one, in the DFT code (10 atoms): 47 s on 8 vCPUs (AMD EPYC)."]}